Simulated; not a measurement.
{"series": "Ions by the loss of NH2 from MH(NH2)2, in the gas", "what_changes": "the central atom, M", "about": "These values are gathered from the members' own records, and the series may have further members that aren't given here. A pair of members is compared in the methods that have both. The methods disagree on it if two put it in opposite orders, each by more than any stated margin, and it's otherwise too close to tell if one is within that margin. Signs are counted likewise. A percentage is null where the mean size is within the margin. Agreement between methods doesn't show that they're right.", "quantities": [{"quantity": "the threshold at 0 K of dissociative attachment, with the electron on what is lost, in eV"}, {"quantity": "the threshold at 0 K of dissociative ionisation, in eV", "methods_and_checks": ["A threshold is the least energy that an electron has to bring for the parts at rest, with no barrier or resonance calculated, and a negative one means that the step gives out energy. Single points in PySCF, in a triple-zeta basis with diffuse functions (quadruple zeta for CCSD(T)), on ωB97X-D3(BJ) structures, with a shared spin–orbit shift and, unless the value is vertical, zero-point energy. A member may never have been made. Each ion has the lowest form that any start reached. Other isomers weren't searched for, and may lie lower. The check that follows covers only the members that are marked as within it. On 16 measured thresholds of dissociative ionisation (of halomethanes, three hydrides and three carbonyls), ωB97M-V is off by a mean of 0.25 eV (2.1%), which passes the limit of 3% that was set beforehand, as do its trends."], "members": [{"member": "e⁻ + BH(NH2)2 → BH(NH2)⁺ + NH2 + 2 e⁻", "ωB97M-V": 12.36, "PBE0-D3(BJ)": 12.43, "r²SCAN-D4": 12.32, "B2GP-PLYP-D3(BJ)": 12.33, "CCSD(T)": 12.39}, {"member": "e⁻ + AlH(NH2)2 → AlH(NH2)⁺ + NH2 + 2 e⁻", "ωB97M-V": 11.39, "PBE0-D3(BJ)": 11.34, "r²SCAN-D4": 11.35, "B2GP-PLYP-D3(BJ)": 11.39, "CCSD(T)": 11.47}, {"member": "e⁻ + GaH(NH2)2 → GaH(NH2)⁺ + NH2 + 2 e⁻", "ωB97M-V": 10.62, "PBE0-D3(BJ)": 10.56, "r²SCAN-D4": 10.58, "B2GP-PLYP-D3(BJ)": 10.63, "CCSD(T)": 10.75}, {"member": "e⁻ + InH(NH2)2 → InH(NH2)⁺ + NH2 + 2 e⁻", "note": "InH(NH2)⁺ keeps 1 imaginary mode, of up to 73i cm⁻¹, which pushing the atoms that way didn't remove.", "ωB97M-V": 9.79, "PBE0-D3(BJ)": 9.67, "r²SCAN-D4": 9.66, "B2GP-PLYP-D3(BJ)": 9.75, "CCSD(T)": 9.86}, {"member": "e⁻ + SiH(NH2)2 → SiH(NH2)⁺ + NH2 + 2 e⁻", "ωB97M-V": 11.14, "PBE0-D3(BJ)": 11.2, "r²SCAN-D4": 11.13, "B2GP-PLYP-D3(BJ)": 11.14, "CCSD(T)": 11.22}, {"member": "e⁻ + GeH(NH2)2 → GeH(NH2)⁺ + NH2 + 2 e⁻", "ωB97M-V": 10.5, "PBE0-D3(BJ)": 10.52, "r²SCAN-D4": 10.5, "B2GP-PLYP-D3(BJ)": 10.5, "CCSD(T)": 10.58}, {"member": "e⁻ + SnH(NH2)2 → SnH(NH2)⁺ + NH2 + 2 e⁻", "ωB97M-V": 10.06, "PBE0-D3(BJ)": 10.01, "r²SCAN-D4": 10.01, "B2GP-PLYP-D3(BJ)": 10.0, "CCSD(T)": 10.09}], "agreement": {"margin": 0.05, "all methods": {"on_each_member's_sign": {"agree": 7, "disagree": 0}, "on_each_pair's_order": {"agree": 20, "disagree": 0, "too_close_to_tell": 1}}, "PBE0-D3(BJ) against ωB97M-V": {"on_each_member's_sign": {"agree": 7, "disagree": 0}, "on_each_pair's_order": {"agree": 20, "disagree": 0, "too_close_to_tell": 1}, "mean_difference": -0.0186, "mean_absolute_difference_as_percent_of_the_mean_size": 0.6, "mean_absolute_difference_in_changes_between_members_as_percent_of_their_mean_size": 8.0}, "r²SCAN-D4 against ωB97M-V": {"on_each_member's_sign": {"agree": 7, "disagree": 0}, "on_each_pair's_order": {"agree": 21, "disagree": 0}, "mean_difference": -0.0443, "mean_absolute_difference_as_percent_of_the_mean_size": 0.4, "mean_absolute_difference_in_changes_between_members_as_percent_of_their_mean_size": 4.3}, "B2GP-PLYP-D3(BJ) against ωB97M-V": {"on_each_member's_sign": {"agree": 7, "disagree": 0}, "on_each_pair's_order": {"agree": 21, "disagree": 0}, "mean_difference": -0.0171, "mean_absolute_difference_as_percent_of_the_mean_size": 0.2, "mean_absolute_difference_in_changes_between_members_as_percent_of_their_mean_size": 2.9}, "CCSD(T) against ωB97M-V": {"on_each_member's_sign": {"agree": 7, "disagree": 0}, "on_each_pair's_order": {"agree": 21, "disagree": 0}, "mean_difference": 0.0714, "mean_absolute_difference_as_percent_of_the_mean_size": 0.7, "mean_absolute_difference_in_changes_between_members_as_percent_of_their_mean_size": 3.7}}}, {"quantity": "the threshold at 0 K of dissociative attachment, with the electron on what remains, in eV"}]}